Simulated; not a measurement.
{"formula": "SrBe2Si2O7", "space_group": "Pmn2_1", "property": "electric field gradients and quadrupole couplings", "method": {"name": "r²SCAN", "program": "dft", "known_error": "In our tests on 74 crystals, 83 quadrupole couplings of various elements lay typically 10% from the measured ones, and within 25% four times in five, though small ones can be far off."}, "notes": ["The gradients are for atoms at rest. Vzz is the tensor's principal value of largest size. A coupling is the size of eQVzz/h, for the isotope's tabulated quadrupole moment Q (Stone, IAEA, INDC(NDS)-0833, 2021). A site's number counts its element's sites in the structure's order.", "The remaining notes are on the crystal's structure and ground state.", "The gap in r²SCAN is typically 20 to 30% too narrow, by our tests."], "caution": "Some of these results are doubtful; see the notes after them.", "structure": {"cell": {"a": 11.512, "b": 4.827, "c": 4.6}, "sites": [["Sr", "2a", 0, 0.1864, 0], ["Be", "4b", 0.2497, 0.8314, 0.0086], ["Si", "4b", 0.1273, 0.6718, 0.4956], ["O", "2a", 0, 0.788, 0.6118], ["O", "4b", 0.1309, 0.7257, 0.1503], ["O", "4b", 0.1345, 0.3469, 0.5725], ["O", "4b", 0.2272, 0.8589, 0.6537]], "relaxed_in": "r²SCAN", "starting_structure": "a guess, made by putting other elements into another crystal's structure, and relaxing or resizing it with learned potentials"}, "values": {"sites": {"Sr": {"Vzz_1e21_V_per_m2": -2.69, "asymmetry": 0.48, "isotope": "87Sr", "quadrupole_coupling_size_MHz": 19.9, "highest_NQR_line_MHz": 3.25}, "Be": {"Vzz_1e21_V_per_m2": -0.22, "asymmetry": 0.35, "isotope": "9Be", "quadrupole_coupling_size_MHz": 0.277, "highest_NQR_line_MHz": 0.142}, "Si": {"Vzz_1e21_V_per_m2": 2.37, "asymmetry": 0.64}, "O1": {"Vzz_1e21_V_per_m2": 6.9, "asymmetry": 0.75, "Vzz_axis": "along a", "isotope": "17O", "quadrupole_coupling_size_MHz": 4.27, "highest_NQR_line_MHz": 1.18}, "O2": {"Vzz_1e21_V_per_m2": 4.37, "asymmetry": 0.29, "Vzz_axis": "at 48° to its shortest bond (to Be)", "isotope": "17O", "quadrupole_coupling_size_MHz": 2.7, "highest_NQR_line_MHz": 0.798}, "O3": {"Vzz_1e21_V_per_m2": 4.33, "asymmetry": 0.45, "Vzz_axis": "towards a neighbouring Si", "isotope": "17O", "quadrupole_coupling_size_MHz": 2.68, "highest_NQR_line_MHz": 0.776}, "O4": {"Vzz_1e21_V_per_m2": -4.95, "asymmetry": 0.91, "Vzz_axis": "at 85° to its shortest bond (to Si)", "isotope": "17O", "quadrupole_coupling_size_MHz": 3.07, "highest_NQR_line_MHz": 0.823}}}, "ground_state": {"method": "r²SCAN", "program": "dft", "energy_above_hull_meV_per_atom": 0, "magnetic_order": "none"}, "notes_on_the_results": {"notes": ["By Löwdin's projections, O1's p orbital along the axis of Vzz holds 1.60 electrons, and the two across it 1.78 each on average; O2's p orbital along the axis of Vzz holds 1.62 electrons, and the two across it 1.75 each on average; O4's p orbital along the axis of Vzz holds 1.79 electrons, and the two across it 1.65 each on average. These counts move charge from anions to cations, so they compare only between sites with like neighbours, and to about 0.03 electron. In our tests an imbalance of under 0.2 electron followed the gradient poorly.", "Where the asymmetry is near 1, Vzz's sign and axis say little."]}, "run_times": {"this_property": ["r²SCAN single point with electric field gradients (24 atoms, 168 k-points): 14 s on 16 vCPUs (Intel Xeon).", "r²SCAN single point (24 atoms, 168 k-points): 16 s on 16 vCPUs (Intel Xeon).", "Together these used 8.0 vCPU-minutes."]}}